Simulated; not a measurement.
{"formula": "Ba2AgSbO6", "space_group": "I4/m", "property": "dielectric response", "method": {"name": "r²SCAN perturbation theory, at 0 K", "program": "dft", "known_error": "In our tests against measurements, in r²SCAN, electronic permittivities over 5, in transition metals' compounds, were typically 16% too high (12 crystals), and static ones under 20 in those compounds were 13% off (10, mostly measured at room temperature)."}, "notes": ["In our tests on crystals that have gaps under 1.5 eV and no Pb or Bi, the electronic permittivity was up to 40% off.", "The indices and the reflectance, at normal incidence, hold well below the gap and above the vibrations, and the polarisability is by Clausius and Mossotti's relation. A single permittivity is a mean over directions, and the single index and the reflectance follow from the mean electronic permittivity. The principal indices are listed lowest first, and the birefringence is their spread.", "Tensors have x along a and y in the plane of a and b, and a Born tensor is that of the atom at its site's listed position, with a row for each direction of the field. An element's sites are numbered in the structure's order.", "The listed frequencies are harmonic, at Γ and transverse, with each degenerate set given once. Stability away from Γ wasn't calculated.", "The values leave out spin–orbit coupling.", "The remaining notes are on the crystal's structure and ground state.", "In our tests on oxides and fluorides of Cu or Ag that is beyond divalent, the gap in r²SCAN was typically 45 to 65% narrower than HSE06's, which may itself be too wide."], "caution": "Some of these results are doubtful; see the notes after them.", "structure": {"cell": {"a": 5.629, "c": 9.213}, "sites": [["Ag", "2a", 0, 0, 0], ["Ba", "4d", 0, 0.5, 0.25], ["Sb", "2b", 0, 0, 0.5], ["O", "4e", 0, 0, 0.2896], ["O", "8h", 0.201, 0.2992, 0]], "relaxed_in": "r²SCAN", "starting_structure": "a calculated one from the Alexandria database"}, "values": {"static_permittivity": 19.4, "electronic_permittivity": 7.41, "ionic_permittivity": 12.0, "refractive_index": 2.72, "principal_refractive_indices": [2.28, 2.917, 2.917], "birefringence": 0.637, "reflectance_below_the_gap": 0.214, "electronic_polarisability_Å3_per_formula_unit": 23.7, "static_permittivity_tensor": [[21.9, 0, 0], [0, 21.9, 0], [0, 0, 14.3]], "electronic_permittivity_tensor": [[8.51, 0, 0], [0, 8.51, 0], [0, 0, 5.2]], "born_charges_e": [{"site": "Ag", "mean": 2.38, "tensor": [[3.12, 0.56, 0], [-0.56, 3.12, 0], [0, 0, 0.92]]}, {"site": "Ba", "mean": 2.79, "tensor": [[2.68, 0.06, 0], [-0.06, 2.68, 0], [0, 0, 3.0]]}, {"site": "Sb", "mean": 6.09, "tensor": [[7.68, -2.04, 0], [2.04, 7.68, 0], [0, 0, 2.92]]}, {"site": "O1", "mean": -2.35, "tensor": [[-2.45, 0.19, 0], [-0.19, -2.45, 0], [0, 0, -2.14]]}, {"site": "O2", "mean": -2.34, "tensor": [[-2.81, -1.14, 0], [-1.62, -2.81, 0], [0, 0, -1.39]]}], "infrared_active_frequencies_cm-1": [119, 131, 164, 223, 253, 279, 309, 595, 631], "permittivity_that_each_adds": [1.66, 1.12, 1.32, 0.6, 0.45, 4.44, 1.19, 1.05, 0.15], "other_optical_frequencies_cm-1": [92, 102, 127, 208, 209, 328, 351, 536, 541, 679], "highest_polar_longitudinal_frequency_cm-1": 664}, "ground_state": {"method": "r²SCAN", "program": "dft", "energy_above_hull_meV_per_atom": 28, "magnetic_order": "none"}, "notes_on_the_results": {"notes": ["The k-mesh may be coarse for the vibrations. It wasn't refined further, since a small error in their forces would change the static permittivity by under 4%.", "The least direct gap is only 1.09 eV in r²SCAN, whose gaps are usually too narrow, so the electronic permittivity and the figures that grow with it may be too large. In our tests r²SCAN's ε∞ was 7% above measurement in GaAs, but 29% in Cu₂O, whose band edge has d states.", "Of the 12.0 that the ions add to the mean permittivity, 4.44 comes from the vibration at 279 cm⁻¹ (kinetic energy 75% O and 22% Sb), 1.66 from that at 119 cm⁻¹ (53% Ba, 20% Ag, 16% Sb and 11% O) and 1.32 from that at 164 cm⁻¹ (47% Ag, 33% O and 17% Sb). The polar vibrations' mean frequency, weighted by what each adds and taken over inverse squares, is 193 cm⁻¹.", "The lowest optical vibration's kinetic energy is 80% O and 20% Ba, and the highest one's 100% O.", "The structure's symmetry forbids piezoelectricity."]}, "run_times": {"this_property": ["r²SCAN DFPT Γ-point phonons, permittivity and Born charges with their ground state (10 atoms, 144 k-points, further k-points of its own for the field's response): 29 s on 16 vCPUs (AMD EPYC)."]}}